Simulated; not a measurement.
{"formula": "CeHf3O8", "space_group": "P1", "property": "Seebeck coefficient against doping and temperature", "of": {"carriers": "electrons"}, "method": {"name": "Boltzmann equation at a constant relaxation time, on HSE06's bands with spin–orbit coupling, as our own script fitted them to its levels and r²SCAN's", "program": "The DFT code and BoltzTraP2 26.3.1", "known_error": "In our only tests with gaps over 1 eV in r²SCAN, on three oxides and TiCoSb, whose gaps reach 2.2 eV, it fell short of all 14 measured coefficients, typically by a third."}, "notes": ["BoltzTraP2 interpolated the bands from 269 k-points that symmetry leaves distinct, and misses further points near the edges by about 1 meV.", "Each mass is that of one parabolic band with as many electrons and the same conductivity or Seebeck coefficient.", "The values without an axis are for grains of all orientations side by side. In so low a symmetry the axes are the conductivity's principal ones, which are found anew at each doping and temperature.", "While one sign of carrier conducts, the coefficient depends on how the relaxation time changes with energy, and not on its length. The second set of values has scattering in proportion to the density of states, which in doped crystals missed measurements by more, nearly always falling short, and sometimes had the wrong sign.", "Doping only moves the Fermi level in the static crystal's bands, which is crude at 10²¹ per cm³. Phonon drag and polarons are left out, and whether the crystal can be so doped or so heated isn't calculated.", "The remaining notes are on the crystal's structure and ground state.", "The gap in r²SCAN is typically 20 to 30% too narrow, by our tests.", "With spin–orbit coupling a gap in r²SCAN is usually too narrow, so it needn't be nearer the real one than the gap without."], "caution": "Some of these results are doubtful; see the notes after them.", "values": {"net_doping_per_cm3": [1e+18, 1e+19, 1e+20, 1e+21], "seebeck_coefficient_microvolt_per_K": {"300 K": [-827, -628, -430, -231], "600 K": [-872, -673, -475, -275], "900 K": [-894, -696, -497, -298]}, "seebeck_coefficient_with_scattering_by_density_of_states_microvolt_per_K": {"300 K": [-791, -593, -395, -197], "600 K": [-856, -657, -459, -260], "900 K": [-886, -687, -489, -290]}, "seebeck_coefficient_by_axis_microvolt_per_K": {"best conducting": {"300 K": [-821, -622, -424, -224], "600 K": [-866, -668, -469, -270], "900 K": [-888, -690, -492, -292]}, "second": {"300 K": [-831, -633, -434, -236], "600 K": [-878, -680, -482, -282], "900 K": [-900, -702, -503, -304]}, "third": {"300 K": [-834, -635, -437, -237], "600 K": [-874, -675, -477, -277], "900 K": [-896, -698, -499, -300]}}, "conductivity_over_relaxation_time_1e18_per_ohm_m_s": {"300 K": [0.00028, 0.0028, 0.028, 0.25], "600 K": [0.00013, 0.0013, 0.013, 0.12], "900 K": [8e-05, 0.0008, 0.008, 0.077]}, "conductivity_over_relaxation_time_by_axis_1e18_per_ohm_m_s": {"best conducting": {"300 K": [0.00039, 0.0039, 0.039, 0.36], "600 K": [0.00017, 0.0017, 0.017, 0.16], "900 K": [0.00011, 0.0011, 0.01, 0.1]}, "second": {"300 K": [0.00025, 0.0025, 0.025, 0.23], "600 K": [0.00012, 0.0012, 0.012, 0.11], "900 K": [7.8e-05, 0.00078, 0.0077, 0.075]}, "third": {"300 K": [0.00019, 0.0019, 0.019, 0.18], "600 K": [8.9e-05, 0.00089, 0.0089, 0.085], "900 K": [5.7e-05, 0.00057, 0.0057, 0.055]}}, "fermi_level_above_the_conduction_band_bottom_eV": {"300 K": [-0.21, -0.15, -0.1, -0.03], "600 K": [-0.47, -0.35, -0.23, -0.11], "900 K": [-0.74, -0.56, -0.38, -0.2]}, "conductivity_mass_in_electron_masses": {"300 K": [100, 100, 100, 110], "600 K": [220, 220, 220, 240], "900 K": [350, 350, 350, 370]}, "seebeck_mass_in_electron_masses": {"300 K": [13, 13, 13, 12], "600 K": [9.4, 9.4, 9.3, 9.0], "900 K": [7.4, 7.4, 7.4, 7.2]}, "highest_power_factor_over_relaxation_time_1e10_W_per_m_K2_s": {"300 K": 1.3, "600 K": 0.91, "900 K": 0.68}, "doping_at_that_power_factor_per_cm3": {"300 K": 1e+21, "600 K": 1e+21, "900 K": 1e+21}, "seebeck_coefficient_at_that_power_factor_microvolt_per_K": {"300 K": -231, "600 K": -275, "900 K": -298}, "gap_of_these_bands_eV": 3.54}, "structure": {"cell": {"a": 5.154, "b": 5.175, "c": 5.311, "alpha": 91.42, "beta": 90.39, "gamma": 91.58}, "sites": [["Ce", "1a", 0, 0, 0], ["Hf", "1a", 0.0246, 0.5139, 0.4563], ["Hf", "1a", 0.4815, 0.5132, 0.9538], ["Hf", "1a", 0.4838, 0.0194, 0.513], ["O", "1a", 0.2192, 0.2694, 0.705], ["O", "1a", 0.244, 0.7559, 0.74], ["O", "1a", 0.2951, 0.7592, 0.2535], ["O", "1a", 0.2996, 0.2706, 0.2233], ["O", "1a", 0.6626, 0.1782, 0.8456], ["O", "1a", 0.7218, 0.6904, 0.6495], ["O", "1a", 0.8116, 0.6293, 0.1434], ["O", "1a", 0.8166, 0.1615, 0.365]], "relaxed_in": "r²SCAN", "starting_structure": "an ordered model of a disordered alloy, made by putting other elements into a structure from the Materials Project or the Crystallography Open Database and relaxing it with the learned potential PET-OMat"}, "ground_state": {"method": "r²SCAN", "program": "dft", "energy_above_hull_meV_per_atom": 56, "magnetic_order": "none"}, "notes_on_the_results": {"notes": ["The electrons are so heavy that they may hop rather than move in bands, which the calculation assumes.", "The bands are r²SCAN's, corrected by a fit to HSE06's own levels at 49 k-points. Near the edges the fit misses a point that is left out of it by about 4 meV, on average.", "The bands have a gap of 3.54 eV, against a gap of 2.08 eV in r²SCAN with spin–orbit coupling. HSE06 places f bands only roughly, so these results would be unreliable if the narrow f bands of Ce lay near a band edge, which this calculation doesn't tell.", "Within 0.3 eV of their bottom, the conduction bands have minima at a point near k = (0.39, 0.31, 0.36) (2 valleys, with one spin), at the zone-boundary point k = (0.5, −0.5, 0.5) (one valley, with one spin, 0.02 eV higher), at the zone-boundary point k = (0.5, 0, −0.5) (one valley, with one spin, 0.06 eV higher), at the zone-boundary point k = (0.5, 0, −0.5) (one valley, with one spin, 0.08 eV higher) and further off at other points. Here k is in the reciprocal axes of the conventional cell. Valleys with a barrier of under 15 meV between them count as one. Where the coupling parts the spins, a valley that is named for a point may lie beside it.", "The electrons are so heavy that their band is probably the f band of Ce, so these values are unreliable.", "The highest power factor is sought among the dopings of 10¹⁷ to 10²¹ per cm³ that give the coefficient the carriers' own sign, and leave the Fermi level within 0.5 eV of the gap. At 300, 600 and 900 K it is still rising at one of those limits."]}, "run_times": {"this_property": ["r²SCAN+SOC single point with band energies, 6 runs (12 atoms, 72 k-points): from 30 s (bands at 8 k-points) to 83 s (bands at 92 k-points) on 16 vCPUs (AMD EPYC), summing to 5.8 min.", "Gaussian-process model of a hybrid's correction to the bands, 3 runs: 3 to 4 s each on 4 vCPUs (AMD EPYC), summing to 10 s.", "HSE06+SOC single point with band energies, 2 runs (12 atoms, 36 k-points, light settings): 8.9 min (bands at 12 k-points) and 9.7 min (bands at 18 k-points) on 16 vCPUs (AMD EPYC).", "BoltzTraP2, band interpolation and Boltzmann transport (12 atoms, 28 bands, 269 irreducible k-points): 12 s on 4 vCPUs (AMD EPYC).", "BoltzTraP2, band interpolation and search for valleys (12 atoms, 28 bands, 269 irreducible k-points): 4 s on 4 vCPUs (AMD EPYC).", "Together these used 6.5 vCPU-hours."]}}